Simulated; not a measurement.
{"formula": "LaCuO2", "space_group": "R-3m", "property": "point defect", "of": {"defect": "Yb on La's site"}, "method": {"name": "r²SCAN supercell at one k-point, searched from several starting structures in PBEsol, corrected for its size, and set against HSE06's band edges", "program": "VASP 6.6.1, with our DFT code for the band edges and the permittivity, and pydefect 0.10.1 for the correction", "known_error": "Levels of a 4f shell weren't checked against measurement, but in r²SCAN Eu's lay 1.1 and 2.9 eV nearer the valence band, in two crystals, than an empirical model of spectra puts them; formation energies were 0.5 eV off for Schottky and Frenkel pairs, nearly all in halides, and a like calculation of neutral oxygen vacancies was 0.8 eV off."}, "notes": ["Charges from +3 to −1 were calculated, in a supercell of 48 atoms whose images lie 9.8 Å apart. There, at one mean-value k-point, away from Γ, VASP relaxed 13 defect structures with PBEsol, and then, with r²SCAN, the best at each charge that the defect held. A relaxation stops, often at its first step in the second functional, once it is predicted to gain under 4 meV more in the first or 8 meV in the second, and that gain is counted. One that runs out of steps may have up to 50 meV left. The size correction (after Kumagai and Oba) uses a static permittivity of 8.3 to 14.2 by axis.", "Only the nearest neighbours are listed, so longer bonds may be left out.", "The remaining notes are on the crystal's structure and ground state.", "r²SCAN binds monovalent Cu in oxides too weakly against divalent Cu and the metal, by about 0.1 eV for each Cu atom in our test against measurement. So it makes Cu₂O unstable against CuO and Cu, though the real one is stable.", "r²SCAN puts Cu's and Ag's filled d levels too high, so such a compound's gap is typically 0.8 to 1.5 eV too narrow, and can close."], "caution": "Some of these results are doubtful; see the notes after them.", "structure": {"cell": {"a": 3.853, "c": 16.889}, "sites": [["La", "3a", 0, 0, 0], ["Cu", "3b", 0, 0, 0.5], ["O", "6c", 0, 0, 0.3937]], "relaxed_in": "r²SCAN", "starting_structure": "a measured one from the Crystallography Open Database"}, "values": {"stable_charges": null, "transition_levels": null, "formation_energy_with_fermi_level_at_valence_band_top_eV": null, "formation_energy_with_fermi_level_in_mid_gap_eV": null}, "ground_state": {"method": "r²SCAN", "program": "our DFT code", "energy_above_hull_meV_per_atom": 19, "magnetic_order": "none"}, "notes_on_the_results": {"notes": ["The band edges are HSE06's, by our DFT code, 3.9 eV apart. Aligned by the mean electrostatic potential, HSE06's valence-band top lies 0.89 eV below r²SCAN's, and its conduction-band bottom 0.22 eV above r²SCAN's, whose gap is 2.75 eV with the supercell's settings. Unless it is said below, a deep level stays put while those edges move, so its depth changes by that edge's shift.", "The defect's levels aren't settled, since at a charge of +3 and +1 a run didn't finish or didn't settle.", "The study goes on without counting those runs of the defect, so none of the numbers below is settled. That leaves no calculated state at a charge of +3, though one there may be stable. It may lie far lower, so any formation energy below may be far too high, and any charge beyond those that were calculated is a guess. As the Fermi level rises through the gap, the defect's charge goes from +1 to 0, then −1. (+1/0) lies 0.29 eV above the valence-band top and 3.58 eV below the conduction-band bottom. (0/−1) lies 2.99 eV above the valence-band top and 0.88 eV below the conduction-band bottom. A missing state could only deepen the acceptor level.", "At a charge of −1, it has 6 O at 2.38 to 2.41 Å, where La had 6 O at 2.45 Å. At a charge of 0, with one unpaired electron and 83% of the atoms' spin on one Yb, it has 6 O at 2.30 Å, where La had 6 O at 2.45 Å. At a charge of +1, it has 6 O at 2.31 Å, where La had 6 O at 2.45 Å.", "Formation energy, not settled: 0.33 eV with the Fermi level in mid-gap (0.04 eV at the valence-band top and −0.55 eV at the conduction-band bottom), under the conditions of growth that favour the defect most, with chemical potentials, counted from the elements at 0 K, of −6.36 eV for Yb and −6.98 eV for La, in equilibrium with elemental Cu, solid CuO from the Materials Project and solid Yb₂O₃ from the Materials Project. Where the energy is below zero, the defect would form until it had moved the Fermi level. These energies put the crystal 19 meV per atom above its competing phases of other formulas, which is within the functional's error, so it is taken as level with them, which narrows the chemical potentials' range or fixes them.", "At a charge of −1 the defect can capture a hole from the valence-band top, which frees 2.99 eV. Its luminescence isn't settled, since its levels aren't, so these numbers are only for information. The atoms then move, by 1.8 amu^½ Å in mass-weighted distance, and give 0.49 eV to phonons, so the emission peaks at 2.49 eV. Of that relaxation, 0.25 eV is the correction for the cell's size, mostly for the ions' polarisation beyond it. The motion and its forces are only those within the cell. By the forces that set off that motion, the phonons' mean energy is 43 meV, and so the Huang–Rhys factor is 11. That makes the band 0.34 eV wide at half its height in the cold, and 0.42 eV at 300 K. The two states' parabolas cross 3.1 eV up, which is the classical barrier to capture without light. Any error in HSE06's gap passes into these energies.", "At a charge of +3 and +1 at least one starting structure didn't settle, or rearranged the whole cell, and is left out. Where Yb has a partly filled d or f shell, its levels are less sure, since r²SCAN misplaces such a shell. Spin–orbit coupling is left out, though it is strong in the f shell of Yb. Much of the conduction-band bottom lies on La, whose 4f levels r²SCAN misplaces, so the defect's levels are less sure than usual. (+1/0) lies inside r²SCAN's own valence band, and is in the gap only if it really stays put while that edge moves to HSE06's."]}, "run_times": {"this_property": ["Our DFT code, r²SCAN single point (4 atoms, 196 k-points): 6 s on 4 vCPUs (AMD EPYC).", "Our DFT code, HSE06 single point with band energies (4 atoms, 196 k-points, bands at 1 k-point): 17 s on 16 vCPUs (AMD EPYC).", "Our DFT code, r²SCAN single point with band energies (4 atoms, 256 k-points, bands at 4 k-points): 6 s on 4 vCPUs (AMD EPYC).", "Our DFT code, r²SCAN DFPT Γ-point phonons, permittivity and Born charges with their ground state (4 atoms, 196 k-points, further k-points of its own for the field's response): 22 s on 4 vCPUs (AMD EPYC).", "pydefect, finite-size charge corrections, 10 runs: 1 to 3 s each on 4 vCPUs, summing to 21 s.", "Its runs, timed or not, include those on the perfect crystal, and any on an element, but not those behind its hull of competing phases."]}}